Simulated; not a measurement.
{"formula": "KBa4Sb3O", "space_group": "I4/mcm", "property": "vacancy", "of": {"defect": "Sb vacancy", "site": ["Sb", "8h", 0.3843, 0.8843, 0], "charge": 0}, "method": {"name": "r²SCAN+rVV10 supercell, relaxed in a fixed cell", "program": "dft", "known_error": "In 25 pure metals the vacancy's energy was 0.3 eV from the measured one on average and up to 1.1 eV off, and five vacancies other than O's in compounds with a gap were 0.2 to 1.1 eV too low; no alloy or metallic compound was checked, and of magnetic compounds only two oxides, whose O vacancies were 0.3 and 0.9 eV too high."}, "notes": ["It is in a supercell of 72 atoms that repeats every 12.5 Å.", "In the compound the chemical potential of Sb is at most its element's, and wherever it is lower, the vacancy costs less by as much.", "Only the neutral defect was calculated, though in a crystal with a gap a charged one may cost less.", "An element's sites are numbered in the order in which the structure lists them.", "The values leave out spin–orbit coupling.", "The remaining notes are on the crystal's structure and ground state.", "The gap in r²SCAN+rVV10 is typically 20 to 30% too narrow, by our tests."], "values": {"formation_energy_with_its_atom_put_in_its_element_eV": 2.42, "the_same_with_no_atom_moved_eV": 2.65, "element_as": "rhombohedral Sb (space group R-3m)", "change_of_net_moment_muB": null}, "structure": {"cell": {"a": 8.839, "c": 16.552}, "sites": [["K", "4c", 0, 0, 0], ["Ba", "16l", 0.159, 0.659, 0.1546], ["Sb", "4a", 0, 0, 0.25], ["Sb", "8h", 0.3843, 0.8843, 0], ["O", "4b", 0, 0.5, 0.25]], "relaxed_in": "r²SCAN+rVV10", "starting_structure": "a calculated one from the Materials Project"}, "ground_state": {"method": "r²SCAN+rVV10", "program": "dft", "energy_above_hull_meV_per_atom": 0, "magnetic_order": "none"}, "notes_on_the_results": {"notes": ["Of the sites that DFT relaxed, the cheapest is Sb2.", "Relaxing moves the nearest atom, Sb, by 0.22 Å inwards.", "It has no moment in this cell, where both spins share an odd number of electrons equally, though a lone vacancy would have at least one unpaired. The crystal's gap in r²SCAN+rVV10 is 1.30 eV, and the vacancy leaves 1.0 electrons in levels about 0.3 eV under the conduction band. Its empty levels lie down to about 0.1 eV under the conduction band. In so small a cell, the vacancy's energy can lie 0.5 eV from a lone one's.", "A learned potential (PET-OMat) gave DFT its first guess. It also pushed the atoms around this vacancy to look for other minima, and the lowest that it reached in that way led DFT to a higher form. Also relaxed: Sb2 from a pushed guess, 0.07 eV higher (its largest move is Sb's 0.34 Å and its highest filled level lies about 1.1 eV above the valence band). A further site was relaxed only with that potential, which puts Sb1 higher, though it can misrank them."]}, "run_times": {"this_property": ["The learned potential PET-OMat, relaxations of a supercell with a vacancy (71 atoms, 2 defect positions): 36 s on 16 vCPUs (Intel Xeon).", "r²SCAN+rVV10 relaxation in a fixed cell, 3 runs (4 k-points): from 54 s (72 atoms, 5 steps) to 2.4 min (71 atoms, 9 steps) on 16 vCPUs (Intel Xeon), summing to 5.5 min.", "r²SCAN+rVV10 single point, 7 runs (71 atoms): from 26 s to 89 s (both of those: 4 k-points, spin-polarised) on 16 vCPUs, summing to 7.3 min.", "r²SCAN+rVV10 single point (18 atoms, 32 k-points): 19 s on 4 vCPUs (Intel Xeon 6975P-C).", "Together these used 3.6 vCPU-hours.", "Its runs, timed or not, include those on the perfect crystal, but not any shared ones behind its element's energy."]}}